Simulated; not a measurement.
{"formula": "Sr6CaMg5", "space_group": "Cmmm", "property": "electric field gradients and quadrupole couplings", "method": {"name": "r²SCAN", "program": "dft", "known_error": "In our tests on 74 crystals, 83 quadrupole couplings of various elements lay typically 10% from the measured ones, and within 25% four times in five, though small ones can be far off."}, "notes": ["The gradients are for atoms at rest. Vzz is the tensor's principal value of largest size. A coupling is the size of eQVzz/h, for the isotope's tabulated quadrupole moment Q (Stone, IAEA, INDC(NDS)-0833, 2021). A site's number counts its element's sites in the structure's order."], "caution": "Some of these results are doubtful; see the notes after them.", "values": {"sites": {"Sr1": {"Vzz_1e21_V_per_m2": -1.09, "asymmetry": 0.76, "isotope": "87Sr", "quadrupole_coupling_size_MHz": 8.07, "highest_NQR_line_MHz": 1.28}, "Sr2": {"Vzz_1e21_V_per_m2": 0.91, "asymmetry": 0.07, "isotope": "87Sr", "quadrupole_coupling_size_MHz": 6.71, "highest_NQR_line_MHz": 1.12}, "Ca": {"Vzz_1e21_V_per_m2": 0.16, "asymmetry": 0.44, "isotope": "43Ca", "quadrupole_coupling_size_MHz": 0.155, "highest_NQR_line_MHz": 0.033}, "Mg1": {"Vzz_1e21_V_per_m2": -0.63, "asymmetry": 0.04, "Vzz_axis": "along c", "isotope": "25Mg", "quadrupole_coupling_size_MHz": 3.02, "highest_NQR_line_MHz": 0.907}, "Mg2": {"Vzz_1e21_V_per_m2": -0.36, "asymmetry": 0.03, "Vzz_axis": "along a", "isotope": "25Mg", "quadrupole_coupling_size_MHz": 1.71, "highest_NQR_line_MHz": 0.513}, "Mg3": {"Vzz_1e21_V_per_m2": 0.15, "asymmetry": 0.27, "Vzz_axis": "along c", "isotope": "25Mg", "quadrupole_coupling_size_MHz": 0.699, "highest_NQR_line_MHz": 0.207}}}, "structure": {"cell": {"a": 6.004, "b": 18, "c": 8.631}, "sites": [["Sr", "4k", 0, 0, 0.2675], ["Sr", "8n", 0, 0.3271, 0.2566], ["Ca", "2b", 0.5, 0, 0], ["Mg", "2c", 0.5, 0, 0.5], ["Mg", "4i", 0, 0.1568, 0], ["Mg", "4j", 0, 0.1657, 0.5]], "relaxed_in": "r²SCAN", "starting_structure": "a calculated one from the Alexandria database"}, "ground_state": {"method": "r²SCAN", "program": "dft", "energy_above_hull_meV_per_atom": 57, "magnetic_order": "none"}, "notes_on_the_results": {"notes": ["At Mg3, a coarser mesh of k-points changes the gradient by 12%.", "At Sr1, Sr2 and Ca, a coarser mesh of k-points may change the gradient by up to a quarter, or by 0.04 × 10²¹ V/m² where it is small."]}, "run_times": {"this_property": ["r²SCAN single point with electric field gradients, 2 runs (12 atoms): 10 s (192 k-points) and 21 s (432 k-points) on 16 vCPUs (AMD EPYC)."]}}